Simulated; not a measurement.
{"formula": "C2H10F10N2Np2", "space_group": "C2/c", "property": "surface energy and band edges", "of": {"face": "(1 0 -1)", "termination": "F (out of H2F), with F at 0.70 Å, 2 H (out of H2F) at 1.14 Å and F at 1.54 Å beneath it as cut"}, "method": {"name": "r²SCAN+rVV10 on a slab", "program": "dft", "known_error": "Magnets with a gap are untested, and on ten faces of other crystals ionisation energies were on average 0.8 eV too low in r²SCAN and 0.4 eV off in HSE06, and up to 1.7 and 1.1 too low."}, "notes": ["The slab was started in the crystal's magnetic order, and no other was tried at the face.", "Its f electrons can settle in other orbitals than the crystal's, which isn't checked directly. In our tests that moved a metal's surface energy by about 0.1 J/m², and made an oxide's far too high.", "Layers, chains or molecules can stay where the learned potential left them, with forces under the limit, so the outer atoms' moves are unsure.", "The moments are sizes, for each element's outermost atoms, however deep those lie. Each is within a sphere whose radius is about 0.4 of its atom's shortest bond, so a change in that bond at the face changes the value by that alone.", "The cut isn't flat, but goes round some atoms.", "The cut breaks 6.3 Np–F (2.32 to 2.33 Å) bonds per nm², besides 6.3 H–F (1.77 to 2.28 Å) contacts, for the two new faces together.", "The slab's atoms weren't shaken in DFT, so any distortion that orders the orbitals at the face may have been missed. In our tests with a U on six faces whose ions have a choice of orbitals, shaking lowered two surface energies, by 12 and 23%.", "The slab is bare and stoichiometric. A learned potential (PET-OMat) chose its cut and starting positions, from which r²SCAN+rVV10 relaxed it, with its middle held. A reconstruction may have been missed.", "The remaining notes are on the crystal's structure and ground state.", "A partly filled 5f shell has several states in r²SCAN, and a calculation can end in one that is up to 0.1 eV per atom above the lowest, with another gap and another ranking of the magnetic orders.", "The ground state's moments on neptunium are the spins alone, without the orbital moments that spin–orbit coupling brings. The real moments on neptunium, and their order, may be quite different, or they may vanish.", "r²SCAN puts the filled 5f levels of neptunium too high and the empty ones too low, so the real gap may be much wider than r²SCAN's, as it was by 1.5 to 2 eV in our tests of three dioxides.", "With spin–orbit coupling a gap in r²SCAN+rVV10 is usually too narrow, so it needn't be nearer the real one than the gap without.", "r²SCAN+rVV10 can choose the wrong magnetic order, or give one to a crystal that really has none."], "caution": "Some of these results are doubtful; see the notes after them.", "values": {"surface_energy_J_per_m2": 0.42, "ionisation_energy_eV": 6.26, "electron_affinity_eV": 4.82, "gap_at_face_eV": 1.45, "tensile_surface_stress_averaged_over_directions_N_per_m": 0.9, "outer_atoms_move_out_from_slab_middle_A": {"F": -0.4}, "moment_within_spheres_of_topmost_atoms_μB": {"Np": 2.49}, "their_moment_within_spheres_in_the_crystal_μB": {"Np": 2.6}}, "structure": {"cell": {"a": 15.838, "b": 6.964, "c": 8.74, "beta": 89.89}, "sites": [["N", "8f", 0.0444, 0.2482, 0.4868], ["H", "8f", -0.0011, 0.31, 0.4167], ["H", "8f", 0.0438, 0.1119, 0.8725], ["H", "8f", 0.0617, 0.0158, 0.634], ["H", "8f", 0.0614, 0.3489, 0.5672], ["H", "8f", 0.0972, 0.2177, 0.4223], ["Np", "8f", 0.2197, 0.4157, 0.1674], ["C", "8f", 0.0118, 0.0721, 0.561], ["F", "8f", 0.08, 0.4259, 0.1691], ["F", "8f", 0.1689, 0.1168, 0.2893], ["F", "8f", 0.1757, 0.1787, 0.9977], ["F", "8f", 0.18, 0.2717, 0.7047], ["F", "8f", 0.1976, 0.4515, 0.4279]], "relaxed_in": "r²SCAN+rVV10", "starting_structure": "a measured one from the Crystallography Open Database", "slab": {"atoms": 260, "thickness_A": 19.1, "surface_cell": {"a": 6.96, "b": 18.1, "gamma": 90.0}}}, "ground_state": {"method": "r²SCAN+rVV10", "program": "dft", "energy_above_hull_meV_per_atom": 31, "magnetic_order": "ferromagnetic", "kind_of_order_is_decided_in_this_method": false}, "notes_on_the_results": {"notes": ["Relaxing forms new Np–F bonds of 2.41 Å in place of severed ones.", "It moves F atoms by up to 1.9 Å, so the values are of a face that has rearranged, and may no longer end as it was cut.", "A calculation of the band edges in HSE06 failed.", "The values leave out spin–orbit coupling, which takes the crystal's gap from 1.45 to 1.29 eV, and can move both band edges.", "The remaining notes are on the crystal's structure and ground state.", "The magnetic order is undecided, since the lowest states are too close to rank with confidence."]}, "run_times": {"this_property": ["The learned potential PET-OMat, first guess at the structure, which DFT may not use (52 atoms): 16 s on 4 vCPUs (AMD EPYC).", "The learned potential PET-OMat, screening and relaxations of candidate slabs, 8 runs: from 10 s (at most 96 atoms) to 41 min (at most 200 atoms, 13 faces) on 16 vCPUs (AMD EPYC), summing to 62 min.", "r²SCAN+rVV10 relaxation in a fixed cell, 6 runs (spin-polarised, cell with vacuum): from 38 min (156 atoms, 6 k-points, 5 steps) to 3.4 h (156 atoms, 3 k-points, 17 steps) on 16 vCPUs (Intel Xeon), summing to 12 h.", "r²SCAN+rVV10 single point, 12 runs (spin-polarised): from 39 s (52 atoms, 3×3×3 k-mesh) to 78 min (156 atoms, 16 k-points, cell with vacuum) on 16 vCPUs, summing to 3.2 h.", "r²SCAN+rVV10 single point, 7 runs (spin-polarised, cell with vacuum): from 16 min (104 atoms, 4 k-points) to 7.2 h (156 atoms, 56 k-points) on 32 vCPUs (Intel Xeon), summing to 16 h.", "r²SCAN+rVV10 single point with band energies (260 atoms, 6 k-points, bands at 10 k-points, spin-polarised, cell with vacuum): 87 min on 32 vCPUs (Intel Xeon).", "r²SCAN+rVV10 single point with band energies, 3 runs (spin-polarised): from 81 s (52 atoms, 18 k-points, bands at 1 k-point) to 2.2 h (156 atoms, 16 k-points, bands at 20 k-points, cell with vacuum) on 16 vCPUs (Intel Xeon), summing to 3.1 h.", "HSE06 single point with band energies, 2 runs (52 atoms, 18 k-points, bands at 1 k-point, spin-polarised): 8.7 to 19 min each on 16 vCPUs.", "PBEsol+U single point, 2 runs (52 atoms, 9 k-points, spin-polarised): 43 to 66 s each on 4 vCPUs (AMD EPYC).", "PBEsol+U search for the lowest filling of the orbitals (52 atoms, 9 k-points, spin-polarised, light settings): 3.5 min on 4 vCPUs (AMD EPYC).", "HSE06 single point, with its SCF unconverged, 3 runs (spin-polarised, cell with vacuum): from 21 min (104 atoms, 4 k-points) to 69 min (156 atoms, 2 k-points) on 32 vCPUs (Intel Xeon), summing to 2.2 h.", "r²SCAN+rVV10 single point, with its SCF unconverged, 2 runs (156 atoms, 9 k-points, spin-polarised, cell with vacuum): 37 to 93 min each on 16 vCPUs.", "HSE06 single point, unfinished (104 atoms, 4 k-points, spin-polarised, cell with vacuum): 5.0 h on 32 vCPUs (Intel Xeon).", "HSE06 single point, unfinished (104 atoms, 4 k-points, spin-polarised, cell with vacuum): 15 h on 16 vCPUs (Intel Xeon).", "Together these used 1386 vCPU-hours.", "These runs were for 5 cuts of its faces together."]}}